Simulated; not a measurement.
{"material": "Al₀.₅₆₂₅Ga₀.₄₃₇₅N/In₀.₀₆₂₅Al₀.₆₂₅Ga₀.₃₁₂₅N on GaN(0001)", "family": "junctions of wurtzite nitrides and oxides", "design": {"substrate": "GaN", "face": "0001", "first": "Al0.5625Ga0.4375N", "second": "In0.0625Al0.625Ga0.3125N"}, "junction": "Al₀.₅₆₂₅Ga₀.₄₃₇₅N/In₀.₀₆₂₅Al₀.₆₂₅Ga₀.₃₁₂₅N on GaN(0001)", "substrate": "GaN", "face": "0001", "method": "VASP. Each layer is strained to the substrate's lattice and relaxed in r²SCAN+rVV10. Its band edges are HSE06's, plus the shift that spin–orbit coupling gives the valence edge in r²SCAN. A superlattice of the two, relaxed in r²SCAN, lines them up. An alloy's conduction edge is the centre of its lowest unfolded valley.", "check_against_measurements": {"summary": "Against ten measured wurtzite junctions, all with GaN or ZnO as one side, changes in the barrier for holes were worse than predicting none. That comes from ScAlN on GaN, which missed a second-hand value (Jin et al., 2020, as quoted by Lonergan et al., 2026) by 0.79 eV. Our DFT code gives the same barrier within 0.01, and the cause is unchecked. Scandium was left out of these rules after that was seen. The other nine missed by 0.07 on average, where their measured barriers average only 0.11 and none is over 0.25, so they miss the bar too. Of four barriers for electrons, two came out at about half the measured value, and one at over twice it. Larger barriers are unchecked, and the gaps weren't scored.", "properties": {"barrier for electrons": {"bar": "missed, with only four measured junctions against the six needed, which were 0.18 eV off on barriers that average 0.33", "least_change_taken_as_resolved": "0.35 eV"}, "barrier for holes": {"bar": "missed, with an error in a change of 0.25 eV, or 0.09 without one junction with scandium, where predicting no change has 0.17 and the bar is half of that", "least_change_taken_as_resolved": "0.35 eV"}}, "failed": {"barrier for holes, counting one junction with scandium, which was then left out of the family": "an error in a change of 0.25 eV, against a bar of 0.09 and 0.17 for predicting no change"}}, "limits": "The atoms are at rest and the interfaces abrupt. Each layer is taken as coherent and uniform, whether or not it could be grown so. This method's gaps are mostly too small, by up to about 0.3 eV in cubic III–V compounds, 0.5 in cubic II–VI ones and 0.9 in ZnO, so it can close a narrow gap that is really open. On this polar face the layers' polarisation gives them fields. The barriers are the steps at the interfaces, without those. An alloy's small cell can split its top valence bands without any strain, which lifts its valence edge. The small cell also mixes the valleys, so the conduction edge can lie 0.3 eV above the cell's lowest level, and is then uncertain by about 0.1. The line-up is the mean over two cuts of the alloy's cell, of which the first is shown.", "definition": "A barrier is the step in energy that a carrier meets in passing from the first layer into the second, as the mean of the superlattice's two interfaces. For electrons it is the second layer's conduction edge less the first's, and for holes the first layer's valence edge less the second's.", "barriers_eV": {"HSE06": {"electrons": -0.113, "holes": 0.073}, "HSE06 with spin–orbit coupling": {"electrons": -0.113, "holes": 0.07}}, "alignment_as_calculated": "of type II, with electrons in the second layer and holes in the first, whose edges lie 4.10 eV apart, though its smaller barrier is near enough to zero for the method's error to change the type", "fields_along_0001_in_the_superlattices_layers_MV_per_cm": [-0.2, -0.7], "first_layer": {"material": "Al0.5625Ga0.4375N", "cell": "one special quasirandom structure of 32 atoms", "unstrained_a_by_Vegards_law_A": 3.137, "mean_strain_in_plane_percent": 1.43, "strain_along_growth_axis_percent": -0.57, "mean_tensile_stress_in_plane_GPa": 6.7, "mean_bond_lengths_A": {"Al–N": 1.907, "Ga–N": 1.958}, "band_gap_eV": {"HSE06": 4.216, "HSE06 with spin–orbit coupling": 4.217}, "HSE06_valleys_above_conduction_edge_eV": {"Γ": [0.0], "U": [1.55, 1.55, 1.56], "K": [2.13], "M": [2.16, 2.17, 2.17]}, "r2SCAN_splitting_of_top_two_valence_bands_by_strain_and_the_cells_low_symmetry_eV": 0.149, "structure_before_relaxing": {"cell_A": [[6.364, 0.0, 0.0], [-3.182, 5.511, 0.0], [0.0, 0.0, 10.038]], "symbols": ["Al", "N", "Al", "N", "Ga", "N", "Al", "N", "Ga", "N", "Al", "N", "Al", "N", "Ga", "N", "Al", "N", "Ga", "N", "Al", "N", "Ga", "N", "Ga", "N", "Al", "N", "Al", "N", "Ga", "N"], "positions_A": [[0.0, 1.837, 1.255], [0.0, 1.837, 3.137], [1.591, 0.919, 3.764], [1.591, 0.919, 0.627], [0.0, 1.837, 6.274], [0.0, 1.837, 8.156], [1.591, 0.919, 8.783], [1.591, 0.919, 5.646], [-1.591, 4.593, 1.255], [-1.591, 4.593, 3.137], [0.0, 3.674, 3.764], [0.0, 3.674, 0.627], [-1.591, 4.593, 6.274], [-1.591, 4.593, 8.156], [0.0, 3.674, 8.783], [0.0, 3.674, 5.646], [3.182, 1.837, 1.255], [3.182, 1.837, 3.137], [4.773, 0.919, 3.764], [4.773, 0.919, 0.627], [3.182, 1.837, 6.274], [3.182, 1.837, 8.156], [4.773, 0.919, 8.783], [4.773, 0.919, 5.646], [1.591, 4.593, 1.255], [1.591, 4.593, 3.137], [3.182, 3.674, 3.764], [3.182, 3.674, 0.627], [1.591, 4.593, 6.274], [1.591, 4.593, 8.156], [3.182, 3.674, 8.783], [3.182, 3.674, 5.646]]}, "structure_after_relaxing": {"cell_A": [[6.364, 0.0, 0.0], [-3.182, 5.511, 0.0], [0.0, 0.0, 10.066]], "symbols": ["Al", "N", "Al", "N", "Ga", "N", "Al", "N", "Ga", "N", "Al", "N", "Al", "N", "Ga", "N", "Al", "N", "Ga", "N", "Al", "N", "Ga", "N", "Ga", "N", "Al", "N", "Al", "N", "Ga", "N"], "positions_A": [[0.008, 1.834, 1.248], [0.039, 1.856, 3.154], [1.594, 0.922, 3.758], [1.594, 0.955, 0.634], [0.009, 1.836, 6.264], [0.036, 1.815, 8.214], [1.596, 0.917, 8.791], [1.628, 0.901, 5.65], [-1.592, 4.598, 1.264], [-1.593, 4.593, 3.229], [-0.002, 3.669, 3.766], [-0.003, 3.639, 0.668], [-1.591, 4.597, 6.245], [-1.592, 4.638, 8.152], [-0.004, 3.68, 8.779], [-0.002, 3.709, 5.663], [3.175, 1.836, 1.251], [3.143, 1.86, 3.15], [4.77, 0.926, 3.756], [4.771, 0.957, 0.694], [3.175, 1.838, 6.261], [3.143, 1.815, 8.158], [4.765, 0.919, 8.789], [4.739, 0.904, 5.709], [1.593, 4.589, 1.264], [1.594, 4.55, 3.217], [3.184, 3.667, 3.775], [3.185, 3.636, 0.659], [1.592, 4.587, 6.244], [1.59, 4.594, 8.14], [3.184, 3.674, 8.77], [3.185, 3.669, 5.682]]}}, "second_layer": {"material": "In0.0625Al0.625Ga0.3125N", "cell": "one special quasirandom structure of 32 atoms", "unstrained_a_by_Vegards_law_A": 3.154, "mean_strain_in_plane_percent": 0.89, "strain_along_growth_axis_percent": -0.32, "mean_tensile_stress_in_plane_GPa": 4.1, "mean_bond_lengths_A": {"Al–N": 1.904, "Ga–N": 1.961, "In–N": 2.1}, "band_gap_eV": {"HSE06": 4.177, "HSE06 with spin–orbit coupling": 4.174}, "HSE06_valleys_above_conduction_edge_eV": {"Γ": [0.0], "U": [1.61, 1.62, 1.61], "K": [2.12], "M": [2.29, 2.3, 2.34]}, "r2SCAN_splitting_of_top_two_valence_bands_by_strain_and_the_cells_low_symmetry_eV": 0.038, "structure_before_relaxing": {"cell_A": [[6.364, 0.0, 0.0], [-3.182, 5.511, 0.0], [0.0, 0.0, 10.112]], "symbols": ["Al", "N", "Al", "N", "Ga", "N", "Al", "N", "Al", "N", "Al", "N", "Ga", "N", "Al", "N", "Ga", "N", "Al", "N", "Ga", "N", "Al", "N", "Al", "N", "Ga", "N", "Al", "N", "In", "N"], "positions_A": [[0.0, 1.837, 1.264], [0.0, 1.837, 3.16], [1.591, 0.919, 3.792], [1.591, 0.919, 0.632], [0.0, 1.837, 6.32], [0.0, 1.837, 8.216], [1.591, 0.919, 8.848], [1.591, 0.919, 5.688], [-1.591, 4.593, 1.264], [-1.591, 4.593, 3.16], [0.0, 3.674, 3.792], [0.0, 3.674, 0.632], [-1.591, 4.593, 6.32], [-1.591, 4.593, 8.216], [0.0, 3.674, 8.848], [0.0, 3.674, 5.688], [3.182, 1.837, 1.264], [3.182, 1.837, 3.16], [4.773, 0.919, 3.792], [4.773, 0.919, 0.632], [3.182, 1.837, 6.32], [3.182, 1.837, 8.216], [4.773, 0.919, 8.848], [4.773, 0.919, 5.688], [1.591, 4.593, 1.264], [1.591, 4.593, 3.16], [3.182, 3.674, 3.792], [3.182, 3.674, 0.632], [1.591, 4.593, 6.32], [1.591, 4.593, 8.216], [3.182, 3.674, 8.848], [3.182, 3.674, 5.688]]}, "structure_after_relaxing": {"cell_A": [[6.364, 0.0, 0.0], [-3.182, 5.511, 0.0], [0.0, 0.0, 10.133]], "symbols": ["Al", "N", "Al", "N", "Ga", "N", "Al", "N", "Al", "N", "Al", "N", "Ga", "N", "Al", "N", "Ga", "N", "Al", "N", "Ga", "N", "Al", "N", "Al", "N", "Ga", "N", "Al", "N", "In", "N"], "positions_A": [[-0.001, 1.837, 1.237], [-0.003, 1.839, 3.153], [1.578, 0.922, 3.761], [1.558, 0.894, 0.643], [-0.001, 1.841, 6.322], [-0.0, 1.839, 8.308], [1.596, 0.91, 8.864], [1.574, 0.925, 5.644], [-1.571, 4.601, 1.288], [-1.544, 4.619, 3.183], [0.002, 3.669, 3.759], [0.004, 3.678, 0.654], [-1.564, 4.605, 6.289], [-1.46, 4.666, 8.234], [0.005, 3.689, 8.86], [0.036, 3.68, 5.653], [3.186, 1.812, 1.29], [3.185, 1.792, 3.239], [4.786, 0.92, 3.773], [4.809, 0.89, 0.632], [3.182, 1.808, 6.288], [3.18, 1.685, 8.239], [4.765, 0.903, 8.85], [4.789, 0.884, 5.664], [1.574, 4.602, 1.291], [1.544, 4.623, 3.179], [3.179, 3.686, 3.774], [3.182, 3.715, 0.852], [1.564, 4.606, 6.287], [1.455, 4.666, 8.173], [3.172, 3.68, 8.858], [3.148, 3.696, 5.754]]}}, "superlattice_before_relaxing": {"cell_A": [[6.364, 0.0, 0.0], [-3.182, 5.511, 0.0], [0.0, 0.0, 30.299]], "symbols": ["Al", "N", "Al", "N", "Ga", "N", "Al", "N", "Ga", "N", "Al", "N", "Al", "N", "Ga", "N", "Al", "N", "Ga", "N", "Al", "N", "Ga", "N", "Ga", "N", "Al", "N", "Al", "N", "Ga", "N", "Al", "N", "Al", "N", "Ga", "N", "Al", "N", "Al", "N", "Ga", "N", "Ga", "N", "Al", "N", "Al", "N", "Al", "N", "Ga", "N", "Al", "N", "Al", "N", "Al", "N", "Ga", "N", "Al", "N", "Ga", "N", "Al", "N", "Ga", "N", "Al", "N", "Al", "N", "Ga", "N", "Al", "N", "In", "N", "Al", "N", "Al", "N", "Al", "N", "Al", "N", "Ga", "N", "Al", "N", "Al", "N", "Ga", "N"], "positions_A": [[0.008, 1.834, 1.248], [0.039, 1.856, 3.154], [1.594, 0.922, 3.758], [1.594, 0.955, 0.634], [0.009, 1.836, 6.264], [0.036, 1.815, 8.214], [1.596, 0.917, 8.791], [1.628, 0.901, 5.65], [-1.592, 4.598, 1.264], [-1.593, 4.593, 3.229], [-0.002, 3.669, 3.766], [-0.003, 3.639, 0.668], [-1.591, 4.597, 6.245], [-1.592, 4.638, 8.152], [-0.004, 3.68, 8.779], [-0.002, 3.709, 5.663], [3.175, 1.836, 1.251], [3.143, 1.86, 3.15], [4.77, 0.926, 3.756], [4.771, 0.957, 0.694], [3.175, 1.838, 6.261], [3.143, 1.815, 8.158], [4.765, 0.919, 8.789], [4.739, 0.904, 5.709], [1.593, 4.589, 1.264], [1.594, 4.55, 3.217], [3.184, 3.667, 3.775], [3.185, 3.636, 0.659], [1.592, 4.587, 6.244], [1.59, 4.594, 8.14], [3.184, 3.674, 8.77], [3.185, 3.669, 5.682], [0.008, 1.834, 11.314], [0.039, 1.856, 13.221], [1.594, 0.922, 13.824], [1.594, 0.955, 10.701], [-1.592, 4.598, 11.33], [-1.593, 4.593, 13.295], [-0.002, 3.669, 13.832], [-0.003, 3.639, 10.734], [3.175, 1.836, 11.317], [3.143, 1.86, 13.217], [4.77, 0.926, 13.823], [4.771, 0.957, 10.761], [1.593, 4.589, 11.33], [1.594, 4.55, 13.284], [3.184, 3.667, 13.842], [3.185, 3.636, 10.725], [-0.001, 1.837, 16.336], [-0.003, 1.839, 18.253], [1.578, 0.922, 18.86], [1.558, 0.894, 15.742], [-0.001, 1.841, 21.422], [-0.0, 1.839, 23.407], [1.596, 0.91, 23.963], [1.574, 0.925, 20.744], [-1.571, 4.601, 16.388], [-1.544, 4.619, 18.283], [0.002, 3.669, 18.859], [0.004, 3.678, 15.753], [-1.564, 4.605, 21.389], [-1.46, 4.666, 23.334], [0.005, 3.689, 23.96], [0.036, 3.68, 20.752], [3.186, 1.812, 16.389], [3.185, 1.792, 18.339], [4.786, 0.92, 18.873], [4.809, 0.89, 15.731], [3.182, 1.808, 21.387], [3.18, 1.685, 23.339], [4.765, 0.903, 23.95], [4.789, 0.884, 20.764], [1.574, 4.602, 16.391], [1.544, 4.623, 18.279], [3.179, 3.686, 18.874], [3.182, 3.715, 15.951], [1.564, 4.606, 21.386], [1.455, 4.666, 23.273], [3.172, 3.68, 23.957], [3.148, 3.696, 20.853], [-0.001, 1.837, 26.469], [-0.003, 1.839, 28.386], [1.578, 0.922, 28.993], [1.558, 0.894, 25.875], [-1.571, 4.601, 26.521], [-1.544, 4.619, 28.416], [0.002, 3.669, 28.992], [0.004, 3.678, 25.886], [3.186, 1.812, 26.522], [3.185, 1.792, 28.472], [4.786, 0.92, 29.006], [4.809, 0.89, 25.864], [1.574, 4.602, 26.524], [1.544, 4.623, 28.412], [3.179, 3.686, 29.007], [3.182, 3.715, 26.084]]}, "superlattice_after_relaxing": {"cell_A": [[6.364, 0.0, 0.0], [-3.182, 5.511, 0.0], [0.0, 0.0, 30.299]], "symbols": ["Al", "N", "Al", "N", "Ga", "N", "Al", "N", "Ga", "N", "Al", "N", "Al", "N", "Ga", "N", "Al", "N", "Ga", "N", "Al", "N", "Ga", "N", "Ga", "N", "Al", "N", "Al", "N", "Ga", "N", "Al", "N", "Al", "N", "Ga", "N", "Al", "N", "Al", "N", "Ga", "N", "Ga", "N", "Al", "N", "Al", "N", "Al", "N", "Ga", "N", "Al", "N", "Al", "N", "Al", "N", "Ga", "N", "Al", "N", "Ga", "N", "Al", "N", "Ga", "N", "Al", "N", "Al", "N", "Ga", "N", "Al", "N", "In", "N", "Al", "N", "Al", "N", "Al", "N", "Al", "N", "Ga", "N", "Al", "N", "Al", "N", "Ga", "N"], "positions_A": [[0.003, 1.84, 1.241], [0.036, 1.861, 3.146], [1.595, 0.924, 3.743], [1.585, 0.96, 0.635], [0.01, 1.837, 6.264], [0.036, 1.817, 8.218], [1.597, 0.919, 8.797], [1.628, 0.903, 5.641], [-1.587, 4.595, 1.246], [-1.59, 4.593, 3.214], [-0.002, 3.673, 3.762], [-0.002, 3.631, 0.611], [-1.591, 4.6, 6.243], [-1.592, 4.641, 8.154], [-0.004, 3.683, 8.786], [-0.001, 3.712, 5.661], [3.179, 1.835, 1.23], [3.146, 1.86, 3.135], [4.77, 0.927, 3.751], [4.78, 0.961, 0.645], [3.174, 1.839, 6.257], [3.143, 1.818, 8.159], [4.765, 0.922, 8.798], [4.739, 0.905, 5.707], [1.588, 4.592, 1.239], [1.59, 4.553, 3.199], [3.184, 3.668, 3.762], [3.185, 3.64, 0.655], [1.592, 4.589, 6.247], [1.591, 4.596, 8.145], [3.185, 3.674, 8.778], [3.184, 3.671, 5.674], [0.009, 1.837, 11.328], [0.04, 1.86, 13.234], [1.588, 0.924, 13.852], [1.596, 0.958, 10.711], [-1.591, 4.601, 11.345], [-1.59, 4.595, 13.317], [-0.001, 3.668, 13.863], [-0.003, 3.641, 10.743], [3.174, 1.837, 11.339], [3.143, 1.859, 13.248], [4.778, 0.926, 13.848], [4.77, 0.96, 10.775], [1.591, 4.591, 11.344], [1.59, 4.551, 13.302], [3.184, 3.672, 13.861], [3.186, 3.636, 10.74], [0.004, 1.841, 16.361], [0.001, 1.838, 18.264], [1.58, 0.916, 18.846], [1.553, 0.902, 15.753], [-0.002, 1.838, 21.409], [-0.001, 1.837, 23.405], [1.595, 0.908, 23.966], [1.578, 0.918, 20.735], [-1.59, 4.593, 16.344], [-1.558, 4.61, 18.251], [0.002, 3.67, 18.839], [-0.001, 3.669, 15.771], [-1.562, 4.601, 21.39], [-1.46, 4.662, 23.339], [0.005, 3.685, 23.967], [0.036, 3.682, 20.741], [3.177, 1.839, 16.366], [3.181, 1.801, 18.321], [4.784, 0.913, 18.85], [4.809, 0.903, 15.803], [3.183, 1.802, 21.385], [3.18, 1.682, 23.342], [4.766, 0.9, 23.954], [4.786, 0.877, 20.75], [1.588, 4.587, 16.349], [1.557, 4.61, 18.249], [3.179, 3.684, 18.881], [3.182, 3.711, 15.762], [1.562, 4.604, 21.386], [1.455, 4.663, 23.277], [3.172, 3.676, 23.968], [3.148, 3.693, 20.857], [0.0, 1.833, 26.486], [-0.0, 1.836, 28.411], [1.584, 0.922, 29.031], [1.555, 0.893, 25.881], [-1.569, 4.603, 26.533], [-1.539, 4.626, 28.429], [-0.0, 3.67, 29.014], [0.005, 3.675, 25.9], [3.185, 1.805, 26.531], [3.184, 1.783, 28.481], [4.783, 0.923, 29.037], [4.811, 0.887, 25.874], [1.573, 4.603, 26.541], [1.543, 4.627, 28.436], [3.185, 3.682, 28.998], [3.182, 3.712, 26.102]]}, "run_times": ["r²SCAN+rVV10 relaxation of a strained layer in VASP, 2 runs (32 atoms): 952 to 1,131 s each on 16 vCPUs (AMD EPYC).", "r²SCAN and HSE06 levels of a strained layer in VASP, 2 runs (32 atoms): 1,163 to 1,341 s each on 16 vCPUs (AMD EPYC, Intel Xeon).", "r²SCAN levels of a strained layer, without and with spin–orbit coupling, in VASP, 2 runs (32 atoms): 480 to 733 s each on 16 vCPUs (AMD EPYC).", "r²SCAN relaxation of the superlattice in VASP, 2 runs (96 atoms): 1,072 to 1,179 s each on 60 vCPUs (AMD EPYC)."]}